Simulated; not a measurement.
{"material": "amorphous SiO₂/largely crystalline HfO₂ with an oxide layer of 75% Ta and 25% Li", "family": "dipole layers between amorphous silica and largely crystalline hafnia", "design": {"dopant": "Li", "codopant": "Ta", "share": 75}, "added_cations_1e14_per_cm2": {"Li": 1.81, "Ta": 5.44}, "method": "Learned potentials made this structure. NEP89 quenched the two films, and PET-MAD relaxed them, and then, with every mass set to 25 u, melted the middle of the stack at 5000 K, held it at 3200 K for 4.5 ps, cooled it to 1400 K in 9 ps and then to 100 K, and relaxed it. r²SCAN at 500 eV (PAW, Γ point, dipole correction) then relaxed it for up to 12 steps, towards 0.12 eV/Å. Atoms tagged 0 stayed where the potentials put them, and those tagged 2 moved as one body. The undoped stacks' and crystalline oxides' values were calculated beforehand in the DFT code, with the same PAW files. A threshold shift is the vacuum step of a blank, which is the same stack with a layer of HfO₂, less this stack's.", "check_against_measurements": "This method missed its check: for six elements, differences between mean shifts were 0.32 V off, where 0.25 was allowed and predicting no change gives 0.44. That supports a large change's direction, and not its size. The other quantities are unchecked. No measured shift was compared for Li.", "limits": "There is no silicon channel, gate metal or fixed charge, and the layer was put at the interface by hand. The potentials have no explicit long-range electrostatics. PET-MAD's energies favour large dipoles more than r²SCAN's do, so it probably exaggerates differences between layers. The slab's free faces can set its gap. The melt's height is fixed by an assumed volume for each oxide, which the added thickness mostly repeats.", "note": "This is one small glass. Its step scatters from glass to glass by 0.6 to 1.2 V, depending on the layer, so only the mean of many is a prediction. A state's shares are as the DFT code divides it among the atoms, and another division would give other shares.", "zero_of_the_shifts": "The blank only adds HfO₂ to HfO₂, which should shift nothing, yet its vacuum step lies 0.26 ± 0.05 V from that of the stack with no layer, for an unknown cause. So the zero of these shifts is unsure by about that much, and those from the blank were mostly more negative than the measured ones.", "threshold_shift_of_all_cells_V": {"mean": -0.517, "standard_error": 0.08, "cells": 126, "mean_from_the_stack_with_no_layer": -0.257}, "r2SCAN": {"vacuum_step_hafnia_less_silica_eV": -1.341, "slab_gap_eV": 4.095, "highest_filled_state_shares": {"O": 0.95, "Si": 0.02, "Hf": 0.02, "Ta": 0.01, "Li": 0.0}, "lowest_empty_state_shares": {"O": 0.35, "Si": 0.01, "Hf": 0.12, "Ta": 0.52, "Li": 0.0}, "threshold_shift_V": -0.349, "largest_force_left_eV_per_angstrom": 0.117, "dopants": {"Li": {"effective_coordination_number": 3.45, "oxygen_bond_angstrom": 1.94, "share_of_its_oxygens_on_Si": 0.29, "share_of_its_oxygens_on_Hf": 0.57}, "Ta": {"effective_coordination_number": 4.78, "oxygen_bond_angstrom": 1.916, "share_of_its_oxygens_on_Si": 0.5, "share_of_its_oxygens_on_Hf": 0.36}}, "Si_O_Si_bridges": 41, "oxygens_on_one_Si": 14, "O_O_bonds": 0}, "structure_from_the_learned_potentials": {"cell_angstrom": [10.5, 10.5, 29.0], "elements": "O O O O O O O O O Si O O Si Si O Si Si Si O O O O O O O Si O O O O O Si O O O O O O O O O O Si Si Si O Si O O O Si O O O Si Si O O Si Si Si O Si O Si Si O O Si O Si Si O Hf O O O O O O O Hf Hf O O O Hf Hf O Hf O O O Hf Hf O Hf O O O Hf O O O O O O Hf O O O O Hf O O Hf O Hf Hf O O O O Hf O Hf O O O O O Hf O Hf Hf O Hf Hf O Hf O Hf O O O Ta Ta Li O O O O O O Ta Ta O Li O O O O Ta O Ta O O O", "tags": "100100010010101110101101110110001101111000110010000000101110111110110000222121121221112121122211111112121211212221111122122112111222221221222122111111111111111111111111", "positions_angstrom": [[2.494, 2.279, 10.561], [7.977, 2.748, 6.827], [0.426, 9.484, 7.409], [3.064, 9.962, 12.685], [2.584, 2.646, 5.699], [4.185, 0.449, 6.161], [9.515, 9.741, 5.223], [1.777, 5.729, 9.904], [2.039, 4.202, 7.726], [7.746, 1.691, 8.023], [1.918, 8.059, 11.225], [6.371, 1.012, 7.566], [1.926, 1.193, 9.44], [0.568, 9.525, 5.783], [6.261, 4.906, 13.683], [5.464, 5.59, 9.51], [1.664, 6.478, 11.338], [9.56, 9.828, 8.197], [3.436, 8.818, 15.067], [1.297, 8.131, 5.286], [8.522, 5.825, 10.242], [4.42, 8.877, 10.649], [8.597, 4.931, 5.586], [8.171, 8.809, 12.024], [7.593, 2.369, 9.473], [5.782, 4.182, 12.355], [0.085, 3.268, 6.198], [7.335, 7.508, 14.279], [5.951, 7.157, 9.493], [8.351, 9.051, 7.442], [9.152, 0.88, 8.027], [5.559, 10.349, 6.819], [7.216, 7.465, 18.17], [0.165, 6.04, 11.713], [2.138, 6.81, 7.461], [2.371, 10.26, 10.031], [9.454, 9.452, 9.777], [6.825, 3.0, 11.907], [0.366, 1.515, 9.796], [9.245, 4.48, 8.169], [2.243, 1.184, 7.852], [7.773, 6.522, 7.537], [9.284, 5.248, 11.561], [3.361, 10.249, 14.264], [9.147, 3.828, 6.661], [1.614, 5.299, 5.403], [8.275, 8.612, 13.62], [8.038, 7.598, 5.2], [1.598, 0.23, 5.45], [6.657, 4.666, 8.796], [1.607, 3.85, 6.207], [4.051, 5.562, 8.719], [10.165, 6.702, 6.566], [6.602, 9.758, 5.679], [8.012, 2.4, 11.009], [1.216, 6.734, 6.126], [4.327, 3.536, 12.836], [9.846, 8.309, 13.883], [5.588, 8.745, 9.525], [2.69, 1.112, 6.282], [10.37, 7.619, 15.269], [2.718, 5.966, 12.449], [8.235, 9.834, 10.801], [6.839, 9.677, 9.996], [2.95, 9.309, 11.188], [8.066, 5.465, 8.717], [5.401, 5.086, 11.055], [8.375, 0.871, 11.392], [8.619, 6.443, 6.164], [5.19, 9.317, 8.05], [2.451, 5.576, 8.474], [8.099, 9.102, 5.83], [5.513, 3.939, 21.983], [4.044, 7.44, 23.37], [2.748, 2.193, 23.745], [10.144, 7.511, 18.404], [5.19, 9.189, 23.796], [3.9, 1.87, 17.112], [7.009, 3.802, 18.104], [8.043, 3.941, 21.793], [9.587, 5.646, 19.968], [6.63, 5.689, 22.274], [1.379, 2.192, 22.27], [1.512, 0.515, 17.966], [1.839, 5.641, 19.976], [6.806, 2.299, 20.181], [1.38, 9.191, 22.268], [8.95, 2.524, 16.966], [10.441, 2.189, 23.797], [0.4, 5.656, 18.383], [1.347, 6.966, 15.16], [2.749, 9.194, 23.743], [2.747, 5.696, 23.744], [4.043, 0.439, 23.373], [8.312, 3.985, 19.688], [6.985, 5.652, 20.039], [2.848, 3.707, 19.639], [4.759, 7.065, 19.419], [1.574, 2.19, 20.204], [4.526, 4.294, 18.63], [5.685, 8.868, 18.47], [2.793, 7.441, 21.786], [1.581, 9.184, 20.096], [5.188, 5.689, 23.796], [6.134, 9.4, 16.47], [7.998, 5.692, 23.749], [9.112, 2.191, 19.177], [5.528, 2.343, 18.347], [0.263, 3.942, 21.984], [0.036, 8.934, 16.217], [0.264, 7.442, 21.983], [10.442, 9.191, 23.796], [9.294, 7.441, 23.376], [6.2, 0.409, 18.57], [9.578, 4.276, 17.86], [5.938, 5.731, 18.176], [8.887, 0.322, 17.625], [2.646, 0.484, 19.649], [4.042, 3.939, 23.374], [8.044, 0.441, 21.791], [9.298, 9.422, 19.759], [8.0, 2.193, 23.75], [8.045, 7.44, 21.791], [10.45, 9.642, 18.039], [3.669, 5.726, 14.964], [6.631, 2.191, 22.276], [2.194, 6.942, 17.733], [6.642, 5.666, 16.261], [6.832, 9.07, 20.165], [2.793, 0.442, 21.787], [5.515, 0.441, 21.983], [9.296, 0.44, 23.374], [0.265, 0.441, 21.979], [1.378, 5.693, 22.27], [2.891, 7.576, 19.603], [5.19, 2.19, 23.8], [6.631, 9.191, 22.273], [7.974, 0.518, 19.595], [5.517, 7.44, 21.982], [9.293, 3.94, 23.377], [7.999, 9.194, 23.748], [8.493, 7.486, 19.724], [2.791, 3.941, 21.789], [10.44, 5.691, 23.798], [9.381, 3.458, 11.272], [3.124, 7.182, 15.965], [2.102, 2.167, 16.521], [6.391, 7.55, 15.885], [0.163, 1.98, 16.143], [8.618, 5.345, 12.97], [4.876, 0.415, 14.37], [6.897, 1.771, 16.368], [2.415, 3.433, 15.174], [2.313, 0.701, 15.045], [7.832, 5.391, 14.816], [2.932, 4.462, 13.631], [9.369, 6.414, 15.682], [0.43, 0.693, 14.521], [4.056, 1.993, 19.733], [7.864, 10.116, 14.282], [4.757, 7.286, 16.981], [1.802, 3.674, 17.887], [0.764, 2.418, 11.516], [1.413, 3.763, 12.717], [6.471, 0.274, 15.356], [0.507, 1.125, 12.674], [3.808, 9.409, 18.963], [8.469, 3.737, 15.381]]}, "structure_after_r2SCAN": {"cell_angstrom": [10.5, 10.5, 29.0], "elements": "O O O O O O O O O Si O O Si Si O Si Si Si O O O O O O O Si O O O O O Si O O O O O O O O O O Si Si Si O Si O O O Si O O O Si Si O O Si Si Si O Si O Si Si O O Si O Si Si O Hf O O O O O O O Hf Hf O O O Hf Hf O Hf O O O Hf Hf O Hf O O O Hf O O O O O O Hf O O O O Hf O O Hf O Hf Hf O O O O Hf O Hf O O O O O Hf O Hf Hf O Hf Hf O Hf O Hf O O O Ta Ta Li O O O O O O Ta Ta O Li O O O O Ta O Ta O O O", "tags": "100100010010101110101101110110001101111000110010000000101110111110110000222121121221112121122211111112121211212221111122122112111222221221222122111111111111111111111111", "positions_angstrom": [[2.484, 2.147, 10.578], [7.977, 2.748, 6.827], [0.426, 9.484, 7.409], [2.981, 9.891, 12.569], [2.584, 2.646, 5.699], [4.185, 0.449, 6.161], [9.515, 9.741, 5.223], [1.733, 5.649, 9.882], [2.039, 4.202, 7.726], [7.746, 1.691, 8.023], [1.898, 7.957, 11.164], [6.371, 1.012, 7.566], [1.917, 1.112, 9.428], [0.568, 9.525, 5.783], [6.18, 4.836, 13.624], [5.465, 5.583, 9.5], [1.652, 6.384, 11.322], [9.56, 9.828, 8.197], [3.354, 8.654, 14.893], [1.297, 8.131, 5.286], [8.534, 5.812, 10.233], [4.404, 8.815, 10.61], [8.597, 4.931, 5.586], [8.113, 8.718, 11.943], [7.568, 2.359, 9.465], [5.73, 4.099, 12.296], [0.085, 3.268, 6.198], [7.287, 7.391, 14.189], [5.972, 7.141, 9.485], [8.351, 9.051, 7.442], [9.152, 0.88, 8.027], [5.559, 10.349, 6.819], [7.038, 7.307, 18.004], [0.155, 5.968, 11.732], [2.138, 6.81, 7.461], [2.334, 10.138, 9.921], [9.452, 9.421, 9.766], [6.801, 2.937, 11.886], [0.353, 1.423, 9.761], [9.245, 4.48, 8.169], [2.243, 1.184, 7.852], [7.773, 6.522, 7.537], [9.282, 5.178, 11.529], [3.28, 10.107, 14.144], [9.147, 3.828, 6.661], [1.614, 5.299, 5.403], [8.212, 8.503, 13.533], [8.038, 7.598, 5.2], [1.598, 0.23, 5.45], [6.657, 4.666, 8.796], [1.607, 3.85, 6.207], [4.051, 5.562, 8.719], [10.165, 6.702, 6.566], [6.602, 9.758, 5.679], [7.992, 2.355, 10.995], [1.216, 6.734, 6.126], [4.296, 3.392, 12.73], [9.781, 8.199, 13.786], [5.589, 8.724, 9.508], [2.69, 1.112, 6.282], [10.335, 7.462, 15.13], [2.739, 5.853, 12.386], [8.219, 9.793, 10.769], [6.821, 9.678, 9.968], [2.911, 9.213, 11.096], [8.066, 5.465, 8.717], [5.381, 5.042, 11.025], [8.367, 0.826, 11.37], [8.619, 6.443, 6.164], [5.19, 9.317, 8.05], [2.451, 5.576, 8.474], [8.099, 9.102, 5.83], [5.313, 3.77, 21.769], [3.844, 7.271, 23.157], [2.548, 2.024, 23.532], [9.97, 7.357, 18.243], [4.99, 9.02, 23.582], [3.725, 1.654, 16.996], [6.816, 3.665, 17.922], [7.843, 3.772, 21.579], [9.388, 5.478, 19.762], [6.43, 5.52, 22.06], [1.179, 2.023, 22.057], [1.351, 0.374, 17.783], [1.64, 5.475, 19.763], [6.628, 2.13, 19.973], [1.18, 9.022, 22.054], [8.822, 2.331, 16.784], [10.241, 2.02, 23.583], [0.192, 5.5, 18.177], [1.284, 6.779, 14.892], [2.549, 9.025, 23.529], [2.547, 5.526, 23.53], [3.843, 0.27, 23.159], [8.127, 3.812, 19.482], [6.788, 5.482, 19.857], [2.654, 3.547, 19.436], [4.557, 6.895, 19.244], [1.391, 2.021, 19.988], [4.328, 4.129, 18.428], [5.5, 8.708, 18.269], [2.594, 7.272, 21.572], [1.372, 9.039, 19.857], [4.988, 5.52, 23.582], [6.013, 9.234, 16.29], [7.798, 5.523, 23.536], [8.922, 2.004, 18.973], [5.353, 2.19, 18.188], [0.063, 3.773, 21.77], [0.076, 8.744, 16.105], [0.064, 7.273, 21.769], [10.242, 9.022, 23.582], [9.094, 7.272, 23.162], [6.012, 0.24, 18.379], [9.414, 4.079, 17.688], [5.749, 5.564, 18.018], [8.751, 0.104, 17.441], [2.505, 0.337, 19.442], [3.842, 3.77, 23.16], [7.844, 0.272, 21.578], [9.117, 9.252, 19.606], [7.8, 2.024, 23.537], [7.845, 7.271, 21.578], [10.328, 9.461, 17.922], [3.611, 5.526, 14.91], [6.431, 2.022, 22.062], [2.029, 6.767, 17.526], [6.552, 5.556, 16.137], [6.642, 8.91, 19.966], [2.593, 0.272, 21.573], [5.315, 0.272, 21.77], [9.096, 0.27, 23.161], [0.065, 0.272, 21.766], [1.179, 5.524, 22.056], [2.699, 7.41, 19.403], [4.99, 2.021, 23.587], [6.431, 9.022, 22.059], [7.793, 0.329, 19.388], [5.317, 7.271, 21.769], [9.093, 3.771, 23.164], [7.799, 9.024, 23.535], [8.307, 7.326, 19.536], [2.591, 3.772, 21.575], [10.241, 5.522, 23.584], [9.357, 3.4, 11.226], [2.999, 7.024, 15.8], [1.944, 1.975, 16.359], [6.199, 7.396, 15.689], [0.016, 1.787, 15.936], [8.565, 5.253, 12.909], [4.783, 0.288, 14.241], [6.78, 1.621, 16.233], [2.345, 3.232, 15.02], [2.201, 0.513, 14.925], [7.763, 5.271, 14.733], [2.901, 4.313, 13.538], [9.352, 6.257, 15.6], [0.307, 0.403, 14.435], [3.89, 1.852, 19.589], [7.816, 10.003, 14.183], [4.616, 7.156, 16.831], [1.628, 3.488, 17.681], [0.72, 2.296, 11.489], [1.356, 3.687, 12.619], [6.378, 0.126, 15.218], [0.442, 1.01, 12.644], [3.623, 9.231, 18.775], [8.36, 3.586, 15.232]]}, "run_times": ["melt and quench of 2 cells with the learned potential PET-MAD, 64 runs (168 atoms): 2,199 to 11,601 s each on 4 vCPUs (AMD EPYC, Intel Xeon).", "r²SCAN relaxation, 127 runs (168 atoms): 124 to 690 s each on 16 vCPUs (AMD EPYC, Intel Xeon).", "HSE06 single point, 4 runs (168 atoms): 436 to 1,161 s each on 16 vCPUs (AMD EPYC, Intel Xeon)."]}